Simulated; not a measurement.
{"material": "amorphous Al₀.₆Ti₀.₄O₁.₇ on 4H-SiC", "family": "amorphous insulators on GaN and silicon carbide", "design": {"channel": "4H-SiC", "host": "Al", "guest": "Ti", "share": 0.4, "nitrogen": 0}, "what": "one cell of amorphous Al₀.₆Ti₀.₄O₁.₇", "formula": "Al26Ti17O73", "method": "Quenched from the melt with the learned potential PET-MAD, which also gave the vibrations, and relaxed with its cell in r²SCAN (our DFT code). The gap with vibrations is from one snapshot, so its difference from the gap at rest is noisy. A gap is at Γ. It passes over one filled level for every 20 anions, and up to as many empty ones that are spread over fewer than ten atoms. The optical permittivity is from r²SCAN in VASP.", "check_against_measurements": {"summary": "Barriers for holes were compared with 18 photoemission values from three groups, mostly of simple oxides on GaN. A change of insulator within one group's values was 0.63 eV off, against 1.03 eV for predicting no change, but among the metal oxides alone it was hardly better than predicting no change. Barriers for electrons failed the same check (1.6 eV off, no better than no change), and oxynitrides, the interface's own dipole and the other properties are unchecked.", "properties": {"barrier for holes": {"bar": "missed, with an error in a change of 0.63 eV, where 0.5 was allowed and predicting no change gives 1.03", "least_change_taken_as_resolved": "0.65 eV"}}, "failed": {"barrier for electrons": "an error in a change of 1.63 eV, against a bar of 0.50 and 1.60 for predicting no change"}}, "known_limit": "Against 12 measured cases on GaN and SiC, ten of this method's conduction edges were within about 0.8 eV, as often high as low. MgO's was about 3 eV too low, and that of an oxide of Al and Ti 1.5 eV too high. So a change in the barrier for electrons between insulators was no better than predicting none.", "caveats": ["By our own rule, a cell is partly crystallised if its cations' strongest Bragg peak is over half a perfect crystal's. Glassy ones have 0.15 to 0.4 of it, and some lie between.", "The hybrid's gaps of these glasses can miss those of real films by about 2 eV either way. Silica's is 9.9 eV against a measured 8.9 (Afanas'ev and Stesmans, 2000), and MgO's barriers on GaN are 2.3 eV for holes and 0.1 for electrons, against a measured 1.2 and 2.8 (Supardan and colleagues, 2019)."], "quench_ps": 13.8, "partly_crystallised": false, "density_g_cm3": 3.024, "optical_permittivity_zz": 3.33, "gap_ev": {"r2scan": 3.386, "hse06": 4.725, "dielectric_dependent_pbe0": 6.031, "dielectric_dependent_pbe0_with_vibrations": 6.009}, "cations": {"Al": {"anions_around": 4.385, "median_bond_angstrom": 1.798}, "Ti": {"anions_around": 5.353, "median_bond_angstrom": 1.918}}, "largest_force_left_ev_angstrom": 0.047, "structure_from_learned_potential": {"lattice_angstrom": [[11.512, 0.0, 0.0], [0.0, 11.512, 0.0], [0.0, 0.0, 11.512]], "sites_fractional": [["Al", 0.0179, 0.9882, 0.8619], ["O", 0.2176, 0.8743, 0.5913], ["O", 0.5977, 0.5837, 0.739], ["O", 0.5773, 0.3202, 0.7486], ["O", 0.4879, 0.9568, 0.6276], ["O", 0.9736, 0.1267, 0.9199], ["Al", 0.8304, 0.8373, 0.9438], ["Al", 0.8699, 0.4264, 0.7311], ["O", 0.2902, 0.5081, 0.8251], ["Ti", 0.5673, 0.0855, 0.5682], ["O", 0.7226, 0.968, 0.9782], ["O", 0.5831, 0.4072, 0.5018], ["Ti", 0.9817, 0.206, 0.4745], ["Ti", 0.4232, 0.6099, 0.7601], ["O", 0.0062, 0.4976, 0.7267], ["O", 0.3484, 0.2493, 0.7891], ["O", 0.1224, 0.0737, 0.7844], ["Ti", 0.4269, 0.8226, 0.9855], ["O", 0.8203, 0.5189, 0.8475], ["O", 0.6643, 0.1994, 0.9117], ["Al", 0.8477, 0.9517, 0.4056], ["Al", 0.0223, 0.2093, 0.7847], ["O", 0.8915, 0.9099, 0.8168], ["O", 0.2742, 0.3843, 0.0372], ["Al", 0.9056, 0.8328, 0.6673], ["Al", 0.466, 0.6516, 0.1886], ["O", 0.687, 0.3431, 0.1071], ["O", 0.7904, 0.65, 0.1616], ["O", 0.6292, 0.0943, 0.1517], ["O", 0.9454, 0.7285, 0.9416], ["O", 0.8923, 0.6429, 0.3488], ["O", 0.36, 0.5589, 0.1153], ["O", 0.925, 0.4388, 0.22], ["O", 0.3476, 0.7235, 0.2582], ["Al", 0.7669, 0.9875, 0.1312], ["Ti", 0.2395, 0.0206, 0.1204], ["O", 0.8757, 0.2752, 0.7683], ["O", 0.2732, 0.1191, 0.233], ["O", 0.0426, 0.1907, 0.6269], ["Al", 0.3136, 0.4283, 0.1871], ["Al", 0.9499, 0.6114, 0.8367], ["O", 0.7107, 0.4591, 0.3415], ["Ti", 0.6029, 0.0229, 0.8772], ["O", 0.2873, 0.0804, 0.6587], ["O", 0.5417, 0.6138, 0.3175], ["O", 0.3838, 0.7441, 0.6979], ["Ti", 0.2931, 0.0919, 0.8389], ["Al", 0.5561, 0.415, 0.0928], ["O", 0.6587, 0.0704, 0.7348], ["O", 0.0093, 0.7347, 0.573], ["Al", 0.3349, 0.2283, 0.6356], ["Al", 0.8218, 0.5313, 0.2663], ["Al", 0.0514, 0.3657, 0.2264], ["Ti", 0.355, 0.901, 0.6766], ["O", 0.0566, 0.2847, 0.0879], ["Al", 0.7253, 0.6352, 0.8056], ["O", 0.1147, 0.3212, 0.8489], ["O", 0.467, 0.3865, 0.2171], ["Ti", 0.7096, 0.2023, 0.0634], ["Al", 0.4872, 0.2671, 0.8633], ["Al", 0.9886, 0.1481, 0.0722], ["O", 0.6944, 0.2317, 0.347], ["Al", 0.1525, 0.7338, 0.6248], ["O", 0.8849, 0.0894, 0.45], ["O", 0.5844, 0.5601, 0.1], ["O", 0.7156, 0.7253, 0.9323], ["O", 0.2016, 0.8957, 0.2116], ["O", 0.8448, 0.7022, 0.7328], ["O", 0.0033, 0.9513, 0.6362], ["O", 0.466, 0.1127, 0.895], ["O", 0.4629, 0.1963, 0.5647], ["O", 0.5359, 0.7672, 0.0997], ["O", 0.1228, 0.0736, 0.4476], ["O", 0.7535, 0.9774, 0.2863], ["O", 0.3755, 0.9474, 0.0604], ["O", 0.0505, 0.2436, 0.3265], ["Ti", 0.306, 0.4794, 0.5419], ["O", 0.2491, 0.3385, 0.5796], ["Ti", 0.7162, 0.2329, 0.7292], ["Ti", 0.2241, 0.7489, 0.1756], ["Ti", 0.7314, 0.3358, 0.4543], ["O", 0.3183, 0.9368, 0.8305], ["O", 0.2186, 0.6022, 0.5867], ["O", 0.3758, 0.4768, 0.4033], ["Ti", 0.5318, 0.4684, 0.3563], ["O", 0.4384, 0.6393, 0.9139], ["O", 0.8561, 0.8627, 0.103], ["O", 0.0713, 0.064, 0.1664], ["O", 0.0631, 0.7017, 0.1645], ["O", 0.9472, 0.8519, 0.3365], ["O", 0.433, 0.4882, 0.6443], ["O", 0.0842, 0.5731, 0.9148], ["O", 0.5777, 0.0361, 0.424], ["O", 0.122, 0.7509, 0.7761], ["Al", 0.3598, 0.5024, 0.9675], ["Al", 0.1735, 0.286, 0.9893], ["O", 0.7008, 0.2015, 0.5771], ["O", 0.8257, 0.8486, 0.5232], ["Ti", 0.113, 0.7496, 0.9314], ["O", 0.0933, 0.906, 0.9633], ["Al", 0.668, 0.6793, 0.0708], ["O", 0.2615, 0.7512, 0.0149], ["Al", 0.923, 0.7458, 0.4521], ["Al", 0.5889, 0.4469, 0.6523], ["Ti", 0.9235, 0.7489, 0.2066], ["Al", 0.1381, 0.4733, 0.8118], ["O", 0.1849, 0.4255, 0.2563], ["O", 0.8901, 0.3328, 0.4809], ["O", 0.5295, 0.8824, 0.8799], ["O", 0.2281, 0.1392, 0.982], ["Al", 0.1342, 0.1172, 0.3003], ["O", 0.8445, 0.1268, 0.1137], ["O", 0.4819, 0.3888, 0.9602], ["Ti", 0.1273, 0.0313, 0.6035], ["Al", 0.65, 0.0935, 0.3073], ["O", 0.7451, 0.4119, 0.6465]]}, "structure_after_r2scan": {"lattice_angstrom": [[11.68, -0.157, -0.35], [-0.157, 11.477, -0.176], [-0.35, -0.176, 11.007]], "sites_fractional": [["Al", 0.0137, 0.9762, 0.834], ["O", 0.2101, 0.8605, 0.5947], ["O", 0.5898, 0.5741, 0.7379], ["O", 0.576, 0.3176, 0.756], ["O", 0.4769, 0.9509, 0.6068], ["O", 0.9732, 0.1143, 0.9062], ["Al", 0.8243, 0.8325, 0.9392], ["Al", 0.869, 0.4205, 0.7215], ["O", 0.2803, 0.5135, 0.8307], ["Ti", 0.5522, 0.0856, 0.5547], ["O", 0.727, 0.9606, 0.9695], ["O", 0.5745, 0.3994, 0.4933], ["Ti", 0.972, 0.2045, 0.4777], ["Ti", 0.4177, 0.6034, 0.7619], ["O", 0.0028, 0.4945, 0.7278], ["O", 0.3334, 0.252, 0.7789], ["O", 0.135, 0.0782, 0.7901], ["Ti", 0.4294, 0.8408, 0.9911], ["O", 0.8205, 0.5078, 0.8493], ["O", 0.7061, 0.1954, 0.9159], ["Al", 0.8449, 0.9416, 0.3979], ["Al", 0.0218, 0.2088, 0.7866], ["O", 0.8769, 0.8957, 0.8092], ["O", 0.2745, 0.399, 0.0561], ["Al", 0.9018, 0.8155, 0.6649], ["Al", 0.4766, 0.6737, 0.2068], ["O", 0.6869, 0.3659, 0.0984], ["O", 0.7913, 0.6398, 0.1464], ["O", 0.6406, 0.1036, 0.1302], ["O", 0.9387, 0.7233, 0.9564], ["O", 0.9162, 0.6294, 0.3281], ["O", 0.354, 0.5824, 0.1387], ["O", 0.9122, 0.4123, 0.2109], ["O", 0.3741, 0.7591, 0.2788], ["Al", 0.7739, 0.9911, 0.1241], ["Ti", 0.2584, 0.0357, 0.1375], ["O", 0.8771, 0.271, 0.7588], ["O", 0.2777, 0.1367, 0.261], ["O", 0.0464, 0.1825, 0.6276], ["Al", 0.313, 0.4502, 0.2197], ["Al", 0.9475, 0.6032, 0.8471], ["O", 0.7153, 0.4653, 0.3456], ["Ti", 0.6055, 0.0368, 0.8852], ["O", 0.2854, 0.072, 0.6468], ["O", 0.5522, 0.632, 0.3433], ["O", 0.385, 0.7375, 0.6955], ["Ti", 0.2932, 0.0949, 0.8423], ["Al", 0.5533, 0.4233, 0.0926], ["O", 0.6433, 0.074, 0.7312], ["O", 0.0059, 0.7247, 0.5717], ["Al", 0.3222, 0.2228, 0.6182], ["Al", 0.8233, 0.5199, 0.2514], ["Al", 0.048, 0.3624, 0.2309], ["Ti", 0.3563, 0.8932, 0.6733], ["O", 0.0619, 0.2776, 0.09], ["Al", 0.7258, 0.6206, 0.8001], ["O", 0.1149, 0.3226, 0.856], ["O", 0.4708, 0.3934, 0.2169], ["Ti", 0.733, 0.2229, 0.0764], ["Al", 0.4685, 0.2822, 0.8554], ["Al", 0.9961, 0.1374, 0.0653], ["O", 0.7066, 0.2313, 0.332], ["Al", 0.148, 0.7185, 0.6298], ["O", 0.8812, 0.0797, 0.4562], ["O", 0.575, 0.5712, 0.1159], ["O", 0.7085, 0.7199, 0.9243], ["O", 0.2204, 0.9085, 0.2234], ["O", 0.8435, 0.6833, 0.7271], ["O", 0.0113, 0.9373, 0.6674], ["O", 0.4757, 0.1346, 0.8991], ["O", 0.4532, 0.1971, 0.5615], ["O", 0.5452, 0.7806, 0.1064], ["O", 0.1147, 0.0538, 0.4469], ["O", 0.7435, 0.974, 0.2796], ["O", 0.3914, 0.9667, 0.0751], ["O", 0.0486, 0.2406, 0.335], ["Ti", 0.295, 0.4712, 0.5194], ["O", 0.2413, 0.3249, 0.5418], ["Ti", 0.7132, 0.2314, 0.7334], ["Ti", 0.2456, 0.7605, 0.1897], ["Ti", 0.7285, 0.3346, 0.4566], ["O", 0.3214, 0.94, 0.8324], ["O", 0.2138, 0.5919, 0.5755], ["O", 0.3734, 0.4879, 0.3817], ["Ti", 0.5435, 0.4815, 0.3538], ["O", 0.4365, 0.645, 0.9208], ["O", 0.8596, 0.8651, 0.1031], ["O", 0.0871, 0.0611, 0.1617], ["O", 0.0819, 0.7157, 0.1536], ["O", 0.9428, 0.8462, 0.3254], ["O", 0.4186, 0.4725, 0.6398], ["O", 0.0782, 0.5676, 0.9367], ["O", 0.556, 0.0479, 0.3981], ["O", 0.1222, 0.7267, 0.7864], ["Al", 0.3523, 0.5164, 0.9825], ["Al", 0.1811, 0.2904, 0.0019], ["O", 0.689, 0.1966, 0.5691], ["O", 0.8282, 0.8353, 0.5128], ["Ti", 0.1118, 0.7488, 0.9499], ["O", 0.0872, 0.9026, 0.9505], ["Al", 0.6611, 0.6828, 0.0669], ["O", 0.2705, 0.7675, 0.0218], ["Al", 0.9263, 0.738, 0.4382], ["Al", 0.5761, 0.4369, 0.6515], ["Ti", 0.9327, 0.74, 0.1815], ["Al", 0.1312, 0.4756, 0.8238], ["O", 0.1759, 0.4349, 0.2709], ["O", 0.8858, 0.3319, 0.4997], ["O", 0.5249, 0.8976, 0.8808], ["O", 0.2448, 0.1493, 0.9944], ["Al", 0.1354, 0.119, 0.3084], ["O", 0.8598, 0.1261, 0.1217], ["O", 0.4691, 0.4049, 0.9558], ["Ti", 0.1308, 0.0193, 0.6054], ["Al", 0.6476, 0.0929, 0.2942], ["O", 0.7337, 0.4061, 0.6445]]}, "run_times": ["r²SCAN and HSE06 on the channel's crystal in our DFT code (8 atoms): 8 s on 16 vCPUs (Intel Xeon).", "melt, quench and vibrations of the glass with PET-MAD, 6 runs (116 atoms): 2,642 to 3,675 s each on 4 vCPUs (AMD EPYC).", "r²SCAN relaxation of the glass in our DFT code, 6 runs (116 atoms): 158 to 396 s each on 16 vCPUs (AMD EPYC, Intel Xeon).", "levels of the glass in our DFT code, once with HSE06 and twice with dielectric-dependent PBE0, 6 runs (116 atoms): 231 to 496 s each on 16 vCPUs (AMD EPYC, Intel Xeon).", "melt and quench of the insulator on the channel with PET-MAD, 10 runs (288 atoms): 1,000 to 1,535 s each on 16 vCPUs (AMD EPYC, Intel Xeon).", "r²SCAN relaxation of the stack in our DFT code, 10 runs (384 atoms): 175 to 485 s each on 16 vCPUs (AMD EPYC, Intel Xeon)."]}